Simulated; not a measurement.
{"formula": "C10H11NTe", "space_group": "P-1", "property": "Bader charges", "method": {"name": "r²SCAN+rVV10, with Bader's analysis of an all-electron density by linearised augmented plane waves (LAPW), on the structure that was relaxed by PAW", "program": "dft", "known_error": "We give no figure for the error by LAPW, which is used since the crystal has a C–C bond under 1.3 Å. How the electrons of a short C–C bond, triple or double, are divided between its two carbons is sensitive to the method and the basis, so those carbons' own charges are less sure than an element's mean."}, "notes": ["Sites are numbered by element in the order of the structure's list, and are given only where an element's atoms differ by 0.05 e or more.", "A Bader charge is not an oxidation state: in a salt it's usually smaller, and in an alloy it also counts how the atoms share the space.", "Our own script averages the atoms' charges, and gives any maximum of the density on a bond between two like atoms of a non-metal or metalloid to those atoms.", "The values leave out spin–orbit coupling.", "The remaining notes are on the crystal's structure and ground state.", "In a crystal of molecules, the gap in r²SCAN+rVV10 was typically 35 to 45% narrower than by G₀W₀ in our tests."], "values": {"mean_charges_e": {"C": 0.0, "H": 0.04, "N": -1.24, "Te": 0.76}, "charges_of_unlike_sites_e": {"C1": -0.04, "C2": 0.38, "C3": 0.45, "C4": 0.38, "C5": -0.01, "C6": -0.04, "C7": -0.37, "C8": -0.37, "C9": -0.36, "C10": -0.01, "H1": 0.03, "H2": 0.05, "H3": 0.03, "H4": 0.01, "H5": 0.03, "H6": 0.02, "H7": 0.0, "H8": 0.02, "H9": 0.19, "H10": 0.04, "H11": 0.03}, "mean_basin_volumes_Å3": {"C": 11.8, "H": 6.7, "N": 10.5, "Te": 36.3}}, "structure": {"cell": {"a": 7.499, "b": 8.345, "c": 9.141, "alpha": 66.02, "beta": 66.24, "gamma": 83.54}, "sites": [["C", "2i", 0.0598, 0.1683, 0.1937], ["C", "2i", 0.0867, 0.6148, 0.19], ["C", "2i", 0.1196, 0.344, 0.1423], ["C", "2i", 0.1431, 0.648, 0.5955], ["C", "2i", 0.1535, 0.0782, 0.088], ["C", "2i", 0.2746, 0.4257, 0.9788], ["C", "2i", 0.2934, 0.2301, 0.4697], ["C", "2i", 0.3096, 0.158, 0.9286], ["C", "2i", 0.3498, 0.1482, 0.5856], ["C", "2i", 0.3674, 0.3332, 0.8753], ["H", "2i", -0.0002, 0.6599, 0.2924], ["H", "2i", 0.0607, 0.8989, 0.684], ["H", "2i", 0.061, 0.6964, 0.0724], ["H", "2i", 0.1132, 0.7676, 0.5007], ["H", "2i", 0.1017, 0.9443, 0.1308], ["H", "2i", 0.2, 0.5544, 0.5349], ["H", "2i", 0.2415, 0.6342, 0.1607], ["H", "2i", 0.2569, 0.6825, 0.626], ["H", "2i", 0.237, 0.3022, 0.3722], ["H", "2i", 0.3221, 0.5618, 0.9322], ["H", "2i", 0.4849, 0.4, 0.7499], ["N", "2i", 0.0323, 0.4309, 0.2497], ["Te", "2i", 0.4564, 0.0155, 0.7724]], "relaxed_in": "r²SCAN+rVV10", "starting_structure": "a measured one from the Crystallography Open Database"}, "ground_state": {"method": "r²SCAN+rVV10", "program": "dft", "energy_above_hull_meV_per_atom": 292, "magnetic_order": "none"}, "notes_on_the_results": {"notes": ["The remaining notes are on the crystal's structure and ground state.", "Its volume ends 8% smaller than in the measured structure from which it began. The calculation leaves out thermal and zero-point expansion."]}, "run_times": {"this_property": ["r²SCAN+rVV10 all-electron LAPW single point with Bader charges (46 atoms, 96 k-points): 3.9 min on 16 vCPUs (Intel Xeon)."]}}